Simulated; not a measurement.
{"formula": "TmFeO3", "space_group": "P6_3cm", "property": "dielectric response", "method": {"name": "r²SCAN+U (U = 2.5 eV on Fe) finite displacements for the vibrations and the Born charges, by forces and Berry phases, and PBEsol+U (U = 3.5 eV on Fe) perturbation theory for the electronic permittivity, at 0 K, in its magnetic order and averaged over that order's domains", "program": "our DFT code", "known_error": "In our tests on magnetic insulators, nearly all with a U, PBEsol's electronic permittivity on its own structures was typically 17% above the measured one (17 crystals, whose mean errors ran from 5 to 40%), and in CrN, where it stood in as it does here, both permittivities were about 35% above those of one measured film, but no tested crystal had 4f in the core."}, "notes": ["The indices and the reflectance, at normal incidence, hold well below the gap and above the vibrations, and the polarisability is by Clausius and Mossotti's relation. A single permittivity is a mean over directions, and the single index and the reflectance follow from the mean electronic permittivity. The principal indices are listed lowest first, and the birefringence is their spread.", "Tensors have x along a and y in the plane of a and b, and a Born tensor is that of the atom at its site's listed position, with a row for each direction of the field. An element's sites are numbered in the structure's order.", "The listed frequencies are harmonic, at Γ and transverse, with each degenerate set given once. Stability away from Γ wasn't calculated.", "The static permittivity is for a cell that keeps its shape, so it leaves out any part from a piezoelectric strain.", "The remaining notes are on the crystal's structure and ground state.", "Tm is calculated as trivalent, with its 4f electrons held in the core, so their moment and levels are left out. Its PAW file is pslibrary's, regenerated with an added f projector that was set by agreement with VASP.", "Tm's empty 4f level may really lie below the conduction band, and narrow the gap.", "In our tests on oxides, the gap in r²SCAN with a U missed measured ones by 0.5 eV on average, and was about as often too wide as too narrow.", "r²SCAN+U can choose the wrong magnetic order, or give one to a crystal that really has none."], "caution": "Some of these results are doubtful; see the notes after them.", "values": {"static_permittivity": 15.5, "electronic_permittivity": 5.81, "ionic_permittivity": 9.68, "refractive_index": 2.41, "principal_refractive_indices": [2.407, 2.407, 2.414], "birefringence": 0.007, "reflectance_below_the_gap": 0.171, "electronic_polarisability_Å3_per_formula_unit": 8.87, "static_permittivity_tensor": [[14.3, 0, 0], [0, 14.3, 0], [0, 0, 17.8]], "electronic_permittivity_tensor": [[5.79, 0, 0], [0, 5.79, 0], [0, 0, 5.83]], "born_charges_e": [{"site": "Tm1", "mean": 3.82, "tensor": [[3.79, 0, 0], [0, 3.79, 0], [0, 0, 3.89]]}, {"site": "Tm2", "mean": 3.84, "tensor": [[3.85, 0.12, 0], [-0.12, 3.85, 0], [0, 0, 3.81]]}, {"site": "Fe", "mean": 3.38, "tensor": [[2.95, 0, -0.17], [0, 3.0, 0], [0, 0, 4.2]]}, {"site": "O1", "mean": -2.15, "tensor": [[-2.37, 0, 0], [0, -2.37, 0], [0, 0, -1.71]]}, {"site": "O2", "mean": -2.15, "tensor": [[-2.41, -0.01, 0], [0.01, -2.41, 0], [0, 0, -1.63]]}, {"site": "O3", "mean": -2.55, "tensor": [[-2.22, 0, -0.24], [0, -2.29, 0], [-0.12, 0, -3.14]]}, {"site": "O4", "mean": -2.52, "tensor": [[-2.17, 0, -0.2], [0, -2.15, 0], [-0.12, 0, -3.24]]}], "infrared_active_frequencies_cm-1": [118, 131, 160, 171, 220, 222, 274, 279, 296, 321, 333, 397, 405, 410, 424, 443, 457, 467, 500, 556, 559, 615, 655], "permittivity_that_each_adds": [0.22, 0.0, 0.0, 0.0, 1.56, 0.0, 0.0, 0.01, 0.14, 4.75, 0.16, 0.05, 1.12, 0.02, 0.26, 0.32, 0.45, 0.29, 0.01, 0.0, 0.32, 0.0, 0.0], "other_optical_frequencies_cm-1": [74, 88, 91, 107, 118, 149, 157, 172, 207, 222, 251, 274, 279, 280, 289, 299, 329, 330, 336, 375, 380, 395, 401, 410, 422, 455, 472, 498, 522, 535, 535, 557, 614, 654, 718], "highest_polar_longitudinal_frequency_cm-1": 687}, "structure": {"cell": {"a": 5.985, "c": 11.676}, "sites": [["Tm", "2a", 0, 0, 0], ["Tm", "4b", "1/3", "2/3", 0.0437], ["Fe", "6c", 0.3339, 0, 0.2756], ["O", "2a", 0, 0, 0.2999], ["O", "4b", "1/3", "2/3", 0.2552], ["O", "6c", 0.3049, 0, 0.1101], ["O", "6c", 0.3615, 0, 0.4398]], "relaxed_in": "r²SCAN+U (U = 2.5 eV on Fe)", "starting_structure": "a calculated one from the Materials Project"}, "ground_state": {"method": "r²SCAN+U", "program": "our DFT code", "energy_above_hull_meV_per_atom": 5, "magnetic_order_without_4f_moments": "antiferromagnetic", "kind_of_order_is_decided_in_this_method": false}, "notes_on_the_results": {"notes": ["Perturbation theory here doesn't take r²SCAN with spin, so the electronic permittivity is PBEsol+U's, on the same structure. HSE06 gave no electronic permittivity. One of its runs stopped before its end. So PBEsol stood in for HSE06, with a U of 3.5 eV on Fe. In our tests PBEsol+U's value was 8 to 34% above HSE06's in seven magnets, and 81% in one with a narrow gap, so it doesn't compare well with another crystal's in HSE06.", "Of the 9.68 that the ions add to the mean permittivity, 4.75 comes from the vibration at 321 cm⁻¹ (kinetic energy 86% O), 1.56 from that at 220 cm⁻¹ (50% O, 32% Tm and 18% Fe) and 1.12 from that at 405 cm⁻¹ (54% Fe and 44% O). The lowest vibration that adds 0.1 or more is at 118 cm⁻¹ (97% Tm), and adds 0.22. The polar vibrations' mean frequency, weighted by what each adds and taken over inverse squares, is 294 cm⁻¹.", "The lowest optical vibration's kinetic energy is 90% Tm, and the highest one's 80% O and 20% Fe.", "A comparison in PBEsol, with a U of 3.5 eV on Fe, on the crystal relaxed again, gave no result. One of its runs stopped before its end. That relaxation, and any run in PBEsol with phonons or Berry phases, count in this record's times, but not in its values.", "The remaining notes are on the crystal's structure and ground state.", "The crystal lies 5 meV per atom above another structure of this formula, a measured one (COD 2107088) in space group Pnma.", "The magnetic order is undecided, since the lowest states are too close to rank with confidence.", "In rougher runs, whose k-points may differ, another magnetic order lies only 0.1 meV per Fe above the one that is given, and has a gap in r²SCAN+U that is about 0.4 eV narrower.", "A non-collinear magnetic order, of which none was calculated, is likely to be lower.", "In its magnetic order, a distortion shifts atoms by up to 0.02 Å, which is averaged out in the structure that is given."]}, "run_times": {"this_property": ["Our DFT code, r²SCAN+U finite-difference Γ-point phonons with their ground state (60 atoms, 24 k-points, spin-polarised): 4.5 h on 16 vCPUs (Intel Xeon).", "Our DFT code, r²SCAN+U single point with Berry-phase polarisation, 51 runs (60 atoms, 45 k-points, spin-polarised): 32 s to 6.1 min each on 16 vCPUs, summing to 2.8 h.", "Our DFT code, HSE06 single point (60 atoms, 12 k-points, spin-polarised): 2.2 h on 16 vCPUs (Intel Xeon).", "Our DFT code, HSE06 DFPT permittivity and Born charges with their ground state, unfinished (60 atoms, 12 k-points, spin-polarised): 10 h on 32 vCPUs (Intel Xeon).", "Our DFT code, PBEsol+U single point, 3 runs (60 atoms, spin-polarised): from 69 s (16 k-points) to 2.5 min (60 k-points) on 16 vCPUs (Intel Xeon), summing to 5.8 min.", "Our DFT code, PBEsol+U single point with band energies, 6 runs (60 atoms, 60 k-points, spin-polarised): from 5.9 min (bands at 26 k-points) to 11 min (bands at 42 k-points) on 16 vCPUs (Intel Xeon), summing to 51 min.", "Our DFT code, PBEsol+U DFPT permittivity and Born charges with their ground state (60 atoms, 32 k-points, 32-point k-mesh for the field's response in a reduced basis, spin-polarised): 28 min on 32 vCPUs (Intel Xeon).", "Our DFT code, PBEsol+U relaxation (60 atoms, 16 k-points, spin-polarised, 8 steps): 6.5 min on 16 vCPUs (Intel Xeon).", "Our DFT code, PBEsol+U DFPT Γ-point phonons, permittivity and Born charges with their ground state, unfinished (60 atoms, 32 k-points, spin-polarised): 5.0 h on 32 vCPUs (Intel Xeon).", "Together these used 664 vCPU-hours."]}}